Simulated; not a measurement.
{"formula": "C12H16N6O6", "space_group": "P2_1/c", "property": "effective masses", "method": {"name": "r²SCAN+rVV10 without spin–orbit coupling or phonons, as the bare bands' conductivity masses, averaged over each edge's carriers at 300 K", "program": "The DFT code and BoltzTraP2 26.3.1"}, "notes": ["A carrier's mass is the harmonic mean over directions.", "The distance to the next band is the least at one k-point, among the states within 0.1 eV of the edge.", "Values are capped at 50 mₑ. A heavier mass is only rough, and the interpolation's noise can make it far too light.", "The remaining notes are on the crystal's structure and ground state.", "In a crystal of molecules, the gap in r²SCAN+rVV10 was typically 35 to 45% narrower than by G₀W₀ in our tests."], "caution": "Some of these results are doubtful; see the notes after them.", "values": {"electron_mass_mₑ": 2.9, "electron_masses_by_direction_mₑ": {"at 2° from the normal to the bc plane": 1.1, "at 2° from c": 9.5, "along b": 19}, "electron_density_of_states_mass_mₑ": 4.3, "effective_density_of_conduction_states_at_300_K_per_cm3": 2.3e+20, "conduction_bottom_at": "Γ", "distance_to_the_next_conduction_band_eV": 0.0, "hole_mass_mₑ": 5.7, "hole_masses_by_direction_mₑ": {"at 9° from c": 2.3, "at 9° from the normal to the bc plane": 10, "along b": "over 50"}, "hole_density_of_states_mass_mₑ": 8.5, "effective_density_of_valence_states_at_300_K_per_cm3": 6.3e+20, "valence_top_at": "Γ", "distance_to_the_next_valence_band_eV": 0.0}, "structure": {"cell": {"a": 6.958, "b": 15.284, "c": 6.669, "beta": 99.25}, "sites": [["C", "4e", 0.0531, 0.1784, 0.4112], ["C", "4e", 0.0699, 0.2313, 0.9093], ["C", "4e", 0.1056, 0.0012, 0.9852], ["C", "4e", 0.2768, 0.0533, 0.5104], ["C", "4e", 0.2973, 0.0232, 0.7287], ["C", "4e", 0.3486, 0.2183, 0.5287], ["H", "4e", 0.0421, 0.6844, 0.6456], ["H", "4e", 0.0686, 0.6354, 0.1349], ["H", "4e", 0.1747, 0.5628, 0.5213], ["H", "4e", 0.156, 0.0185, 0.4205], ["H", "4e", 0.1867, 0.0507, 0.0836], ["H", "4e", 0.3582, 0.5434, 0.2409], ["H", "4e", 0.3926, 0.0663, 0.8318], ["H", "4e", 0.4078, 0.0411, 0.4467], ["O", "4e", 0.1071, 0.0231, 0.7793], ["O", "4e", 0.3707, 0.6424, 0.8666], ["O", "4e", 0.3669, 0.7155, 0.3407], ["N", "4e", 0.2317, 0.1464, 0.4863], ["N", "4e", 0.2546, 0.2073, -0.0167], ["N", "4e", 0.451, 0.7148, 0.8883]], "relaxed_in": "r²SCAN+rVV10", "starting_structure": "a measured one from the Crystallography Open Database"}, "ground_state": {"method": "r²SCAN+rVV10", "program": "dft", "energy_above_hull_meV_per_atom": 414, "magnetic_order": "none"}, "notes_on_the_results": {"notes": ["Holes, whose edge lies at Γ: 2.31 mₑ at 9° from c, 10.3 at 9° from the normal to the bc plane and 1200 along b, with a harmonic mean of 5.66. Their density-of-states mass, with all bands and valleys, is 8.54 mₑ. Two bands meet at the edge, to within 5 meV.", "The remaining notes are on the crystal's structure and ground state.", "Its volume ends 5% smaller than in the measured structure from which it began. The calculation leaves out thermal and zero-point expansion.", "Another structure of this formula, in space group P-1, made of separate C₄H₅ON₃ and C₄H₆O₄ groups, lies 281 meV per atom below the crystal."], "on_the_method": {"known_error": "We have no test on crystals of molecules or on bands as narrow as its holes', whose masses depend strongly on the functional, and whose real carriers often hop as small polarons."}}, "run_times": {"this_property": ["r²SCAN+rVV10 single point with band energies, 5 runs (80 atoms, 16 k-points): from 50 s (bands at 30 k-points) to 3.3 min (bands at 320 k-points) on 16 vCPUs, summing to 7.4 min.", "BoltzTraP2, band interpolation and Boltzmann transport (80 atoms, 10 bands, 442 irreducible k-points): 4 s on 4 vCPUs (Intel Xeon).", "Together these used 2.0 vCPU-hours."]}}